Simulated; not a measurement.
{"formula": "RhPtGe2", "space_group": "Pmc2_1", "property": "electric field gradients and quadrupole couplings", "method": {"name": "r²SCAN", "program": "dft", "known_error": "These runs use's own PAW data, which differ from the ground state's."}, "notes": ["The gradients are for atoms at rest. Vzz is the tensor's principal value of largest size. A coupling is the size of eQVzz/h, for the isotope's tabulated quadrupole moment Q (Stone, IAEA, INDC(NDS)-0833, 2021). A site's number counts its element's sites in the structure's order.", "Spin–orbit coupling is left out, which can move the gradients at and beside Pt. In our tests it moved some heavy elements' by next to nothing, and Bi's in Bi₂Se₃ by over half.", "We haven't compared a gradient at Pt with measurement, so the known error doesn't cover it."], "caution": "Some of these results are doubtful; see the notes after them.", "values": {"sites": {"Rh": {"Vzz_1e21_V_per_m2": 4.31, "asymmetry": 0.17}, "Pt": {"Vzz_1e21_V_per_m2": 10.6, "asymmetry": 0.5, "Vzz_axis": "along a"}, "Ge1": {"Vzz_1e21_V_per_m2": -8.26, "asymmetry": 0.02, "isotope": "73Ge", "quadrupole_coupling_size_MHz": 39.2, "highest_NQR_line_MHz": 6.53}, "Ge2": {"Vzz_1e21_V_per_m2": 10.7, "asymmetry": 0.35, "isotope": "73Ge", "quadrupole_coupling_size_MHz": 50.8, "highest_NQR_line_MHz": 8.38}}}, "structure": {"cell": {"a": 3.622, "b": 6.237, "c": 5.572}, "sites": [["Rh", "2a", 0, 0.0494, 0], ["Pt", "2b", 0.5, 0.4456, 0.0022], ["Ge", "2a", 0, 0.3223, 0.6836], ["Ge", "2b", 0.5, 0.1566, 0.3068]], "relaxed_in": "r²SCAN", "starting_structure": "a calculated one from the Open Quantum Materials Database"}, "ground_state": {"method": "r²SCAN", "program": "dft", "energy_above_hull_meV_per_atom": 0, "magnetic_order": "none"}, "notes_on_the_results": {"notes": ["By Löwdin's projections in the DFT code, Pt's d orbitals hold 8.94 electrons, and dxy + dx²−y² − (dxz + dyz)/2 − dz² is −0.05, with z along the axis of Vzz. These counts move charge from anions to cations, so they compare only between sites with like neighbours, and to about 0.03 electron. A positive imbalance makes Vzz more positive, but uneven p orbitals, which aren't counted, often outweigh it.", "The gradient at Pt is what is left of large parts that cancel.", "At Rh, Ge1 and Ge2, a coarser mesh of k-points may change the gradient by up to a quarter, or by 0.04 × 10²¹ V/m² where it is small."]}, "run_times": {"this_property": ["r²SCAN single point with electric field gradients (8 atoms, 3,168 k-points): 1.9 min on 4 vCPUs (Intel Xeon).", "r²SCAN single point with electric field gradients on a coarser k-mesh as a check (8 atoms, 1,456 k-points): 79 s on 4 vCPUs (Intel Xeon).", "r²SCAN single point (8 atoms, 672 k-points): 87 s on 4 vCPUs (Intel Xeon).", "Together these used 19 vCPU-minutes."]}}